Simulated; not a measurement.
{"formula": "Sc2InAl", "space_group": "P4/mmm", "property": "magnetic ordering temperature, exchange couplings and magnons", "method": {"name": "r²SCAN linear response, with a classical Monte Carlo", "program": "The DFT code and UppASD 6.0.2"}, "notes": ["The spins are turned slightly, with all the electrons free to relax, and the energy is mapped on E = −Σ J e·e over pairs of unit vectors, so a positive J favours parallel spins.", "The Curie–Weiss temperature is much rougher than an ordering temperature, and can have the wrong sign where couplings compete.", "A coupling's neighbours are the number of such pairs that an atom of its first site has, on average.", "The remaining notes are on the crystal's structure and ground state.", "r²SCAN can give a metal moments that are too large, or that the real one lacks, and can choose the wrong order."], "caution": "Some of these results are doubtful; see the notes after them.", "structure": {"cell": {"a": 3.121, "c": 8.545}, "sites": [["Sc", "2g", 0, 0, 0.2632], ["In", "1c", 0.5, 0.5, 0], ["Al", "1d", 0.5, 0.5, 0.5]], "relaxed_in": "r²SCAN", "starting_structure": "a calculated one from the Alexandria database"}, "values": {"neel_temperature_K": 147, "mean_field_temperature_K": 219, "curie_weiss_temperature_K": 153, "model_keeps_the_order": true, "magnon_bandwidth_meV": 551, "mean_spins_with_what_they_induce_μB": {"Sc": 0.42}, "chief_couplings": [{"pair": "Sc–Sc", "distance_Å": 3.12, "neighbours": 4, "spins": "parallel", "J_meV": 12.8}, {"pair": "Sc–Sc", "distance_Å": 4.05, "neighbours": 1, "spins": "opposed", "J_meV": 4.2}, {"pair": "Sc–Sc", "distance_Å": 4.41, "neighbours": 4, "spins": "parallel", "J_meV": -2.5}, {"pair": "Sc–Sc", "distance_Å": 4.5, "neighbours": 1, "spins": "opposed", "J_meV": 1.1}, {"pair": "Sc–Sc", "distance_Å": 5.11, "neighbours": 4, "spins": "opposed", "J_meV": -1.9}, {"pair": "Sc–Sc", "distance_Å": 5.47, "neighbours": 4, "spins": "opposed", "J_meV": -0.6}, {"pair": "Sc–Sc", "distance_Å": 5.99, "neighbours": 4, "spins": "opposed", "J_meV": -1.9}, {"pair": "Sc–Sc", "distance_Å": 6.24, "neighbours": 4, "spins": "parallel", "J_meV": 1.7}]}, "ground_state": {"method": "r²SCAN", "program": "dft", "energy_above_hull_meV_per_atom": 9, "magnetic_order": "antiferromagnetic"}, "notes_on_the_results": {"notes": ["In this calculation it is a metal.", "All of one atom's couplings add up to: Sc +56.5 meV. In such a sum each counts as positive where it favours this order. The model fades them out between 12 and 24 Å, and each sum is of the faded ones, though the chief couplings are given whole. In the model, parallel spins lie 8.4 meV per spin above this order, with the structure held.", "In the model this order is stable against every small turn, so no spiral, canting or other order lies lower.", "Moments this small change their size as they turn, which the model leaves out, so the temperatures may be wrong by a factor of two or more. Couplings that oppose this order cancel 36% of those that favour it. The Monte Carlo's figure is sensitive to errors in that share.", "The magnons are from linear spin-wave theory without anisotropy, and long waves travel at 40 km/s in the fastest direction. The long waves' speed in the slowest direction couldn't be settled. But the long waves depend too much on distant couplings for that to be given as a value. The higher magnons would be broadened by the electrons' spin flips. The model holds these small moments at a fixed size, so its magnons may be far off.", "The response is on a k-mesh of 1,024 points, with a smearing of 0.1 eV.", "A metal's distant couplings converge slowly. In our test on 142 metals of up to 16 atoms, by the force theorem, a k-mesh 1.5 times as fine, with the couplings faded out by 36 Å, changed the mean-field temperature by a median 1%. It changed those stiffnesses and magnon speeds that we would give as values by a median 3%, and one in ten by over 14%, and it reversed the order's stability against small turns in 9 of the metals."]}, "run_times": {"this_property": ["r²SCAN single point (4 atoms, 196 k-points, spin-polarised, light settings): 7 s on 4 vCPUs (AMD EPYC).", "r²SCAN single point with exchange couplings (4 atoms, 1,024 k-points, spin-polarised): 10 min on 4 vCPUs (Intel Xeon).", "UppASD, classical Heisenberg Monte Carlo temperature scan with the model's ground state and spin waves (2 spins and 1,410 couplings per cell, supercells of some thousands of spins): 7.0 min on 4 vCPUs (Intel Xeon).", "Together these used 69 vCPU-minutes."]}}